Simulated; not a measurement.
{"formula": "Sc2MnGe2", "space_group": "P4/mbm", "property": "plasma frequency and Fermi velocity", "method": {"name": "r²SCAN", "program": "The DFT code and BoltzTraP2 26.3.1", "known_error": "In our tests on 28 metals, its plasma frequencies missed the measured ones by 13% in the median and were mostly too high, most of all in the magnets Fe and FeSn, at 1.7 and 2.6 times the measured."}, "notes": ["BoltzTraP2 interpolated the bands from 416 irreducible k-points. The sums over the Fermi surface are at 300 K, without spin–orbit coupling. The plasma frequency is Drude's, unscreened. All electrons are taken to have one mean free path λ, which isn't calculated. Correlations that make electrons heavier are left out.", "These are the figures of the magnetic order that is given, and can change much with that order.", "The remaining notes are on the crystal's structure and ground state.", "r²SCAN can give a metal moments that are too large, or that the real one lacks, and can choose the wrong order."], "values": {"plasma_frequency_eV": 2.75, "rms_fermi_velocity_1e5_m_per_s": 3.54, "resistivity_times_mean_free_path_1e-16_ohm_m2": 25.3, "lowest_plasma_frequency_eV": 2.56, "highest_plasma_frequency_eV": 2.83, "resistivity_times_mean_free_path_along_best_axis_1e-16_ohm_m2": 25.2, "resistivity_times_mean_free_path_along_worst_axis_1e-16_ohm_m2": 25.3}, "structure": {"cell": {"a": 6.706, "c": 4.038}, "sites": [["Sc", "4g", 0.1718, 0.6718, 0], ["Mn", "2b", 0, 0, 0.5], ["Ge", "4h", 0.3654, 0.8654, 0.5]], "relaxed_in": "r²SCAN", "starting_structure": "a calculated one from the Alexandria database"}, "ground_state": {"method": "r²SCAN", "program": "dft", "energy_above_hull_meV_per_atom": 25, "magnetic_order": "antiferromagnetic"}, "notes_on_the_results": {"notes": ["The plasma frequency is 2.83 eV in the ab plane and 2.56 along c, with a root mean square of 2.75. On their own k-mesh, these sums have 0.42 states per eV and atom at the Fermi level.", "The resistivity times λ is 25.3 × 10⁻¹⁶ Ω m² in the ab plane and 25.2 along c, with a harmonic mean of 25.3."]}, "run_times": {"this_property": ["r²SCAN single point with band energies, 5 runs (10 atoms, 504 k-points, spin-polarised): from 12 s (bands at 64 k-points) to 28 s (bands at 416 k-points) on 16 vCPUs (AMD EPYC), summing to 1.8 min.", "BoltzTraP2, band interpolation and Boltzmann transport, 3 runs (10 atoms, 10 bands): from 4 s (64 irreducible k-points) to 5 s (416 irreducible k-points) on 4 vCPUs (AMD EPYC), summing to 13 s.", "Together these used 30 vCPU-minutes."]}}